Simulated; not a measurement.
{"formula": "Hf7ZrO16", "space_group": "P-1", "property": "Bader charges", "method": {"name": "r²SCAN, with Bader's analysis of the density", "program": "our DFT code", "known_error": "In our tests on over 100 crystals, our DFT code's and VASP's mean charges of an element differed by 0.01 e in the median, and by about 0.3 e at most, in perchlorates, where our DFT code's match a calculation with all the electrons."}, "notes": ["Sites are numbered by element in the order of the structure's list, and are given only where an element's atoms differ by 0.05 e or more.", "A Bader charge is not an oxidation state: in a salt it's usually smaller, and in an alloy it also counts how the atoms share the space.", "Our own script averages the atoms' charges, and gives any maximum of the density on a bond between two like atoms of a non-metal or metalloid to those atoms.", "The values leave out spin–orbit coupling.", "The remaining notes are on the crystal's structure and ground state.", "The gap in r²SCAN is typically 20 to 30% too narrow, by our tests."], "structure": {"cell": {"a": 8.501, "b": 8.502, "c": 9.49, "alpha": 110.88, "beta": 108.04, "gamma": 104.81}, "sites": [["Hf", "2i", 0.1248, 0.1172, 0.284], ["Hf", "2i", 0.1249, 0.6171, 0.784], ["Hf", "2i", 0.1667, 0.4087, 0.0337], ["Hf", "2i", 0.166, 0.9085, 0.5341], ["Hf", "2i", 0.3331, 0.091, 0.9659], ["Hf", "2i", 0.3327, 0.59, 0.4655], ["Hf", "2i", 0.375, 0.3833, 0.7161], ["Zr", "2i", 0.3758, 0.8832, 0.2169], ["O", "2i", 0.0886, 0.1317, 0.887], ["O", "2i", 0.0887, 0.6315, 0.387], ["O", "2i", 0.1094, 0.6458, 0.0139], ["O", "2i", 0.1103, 0.1475, 0.5154], ["O", "2i", 0.1317, 0.345, 0.2349], ["O", "2i", 0.1318, 0.8452, 0.7348], ["O", "2i", 0.2442, 0.9525, 0.3635], ["O", "2i", 0.2447, 0.4518, 0.8629], ["O", "2i", 0.2551, 0.0494, 0.1371], ["O", "2i", 0.2552, 0.5479, 0.637], ["O", "2i", 0.3667, 0.1546, 0.7648], ["O", "2i", 0.3678, 0.6529, 0.2649], ["O", "2i", 0.3896, 0.3528, 0.4847], ["O", "2i", 0.3895, 0.8528, 0.9837], ["O", "2i", 0.4098, 0.8668, 0.612], ["O", "2i", 0.4113, 0.368, 0.1122]], "relaxed_in": "r²SCAN", "starting_structure": "an ordered model of a disordered alloy, made by putting other elements into a structure from the Materials Project or the Crystallography Open Database and relaxing it with the learned potential PET-OMat"}, "values": {"mean_charges_e": {"Hf": 2.73, "Zr": 2.69, "O": -1.36}, "charges_of_unlike_sites_e": {"O1": -1.34, "O2": -1.34, "O3": -1.39, "O4": -1.39, "O5": -1.39, "O6": -1.39, "O7": -1.33, "O8": -1.34, "O9": -1.33, "O10": -1.34, "O11": -1.39, "O12": -1.38, "O13": -1.39, "O14": -1.38, "O15": -1.33, "O16": -1.34}, "mean_basin_volumes_Å3": {"Hf": 9.8, "Zr": 9.9, "O": 12.4}}, "ground_state": {"method": "r²SCAN", "program": "our DFT code", "energy_above_hull_meV_per_atom": 0, "magnetic_order": "none"}, "run_times": {"this_property": ["Our DFT code, r²SCAN single point with Bader charges (48 atoms, 80 k-points): 63 s on 16 vCPUs (AMD EPYC)."]}}